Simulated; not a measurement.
{"material": "ScPd₂Ga on O-terminated diamond(001)", "family": "contacts to diamond", "design": {"semiconductor": "diamond", "face": "(001)", "contact": "ScPd2Ga", "termination": "O"}, "name": "ScPd₂Ga on O-terminated diamond(001)", "semiconductor": "diamond", "semiconductor_face": "(001)", "contact": "ScPd2Ga", "contact_structure": "relaxed from COD 1523491", "contact_space_group": "Fm-3m", "spin": "none, so any magnetic order is left out", "terminating_element": "O", "segregated_element": null, "method": "Periodic cells of alternating semiconductor and contact, each with two interfaces and its own orientation of the contact, which takes the strain. The learned potential PET-MAD chose each cell's endings and arrangement. Our DFT code then relaxed all but the semiconductor's middle in r²SCAN (PAW, 480 eV). A barrier joins r²SCAN's Fermi level to the bulk's HSE06 band edges through the electrostatic potential in that middle, with spin–orbit coupling in the valence edge. It and the interface energy are means of the cell's two interfaces. The interface energy is against the bulk semiconductor and the strained contact, whose strain energy is the learned potential's, at the chemical potentials given, which are in the middle of any range that is left free, and against the pure element for any added atoms. That with no reservoir has each cell at the potentials that favour it least, of those that the two crystals allow. A relaxation has settled once its forces are under 0.12 eV/Å and the next step promises under 0.03 eV, or once they are under 0.35 eV/Å and two steps have gained under 0.03 eV.", "check_against_measurements": {"summary": "This method failed its comparison with measurements on such contacts. Against published hole barriers of 38 contacts on bare or terminated diamond, it was 0.62 eV off (root mean square), and 0.31 eV too high on average. The difference between two contacts or terminations was 0.66 eV off, which ties with the 0.67 eV of predicting none. Compounds and interface energies are unchecked. That comparison came before terminated faces were made to keep their order, and a rerun of most of those cases was no better. The calculated gap is 5.30 eV, against a measured 5.47 (as quoted by Baumann and Nemanich, Journal of Applied Physics 83, 2072, 1998). So these values are this method's, and aren't known to be a real contact's.", "properties": {}}, "notes": ["with one cell, the barrier is that of the arrangement found, and another search could give a different one", "the interface energy includes the added atoms' binding, against their own gas or crystal, so it can be negative", "every interface is clean and at 0 K; the search lets the outer 3 to 4 Å of each crystal mix, which for a reactive metal can take up most or all of the contact, as that may be only 11 Å thick", "the search is short and can miss the lowest arrangement, and the barriers have no image lowering or band bending", "the k-mesh is shifted to leave out the zone's centre, so states at a band's very edge aren't sampled; a negative barrier means that the Fermi level lies in the band, and its size is rough", "VASP supplied the band edges' small steps from the k-mesh to the true extrema, and the spin–orbit shift", "each face has one terminating atom for each of its outer atoms, and the search favoured arrangements that keep that layer on it under the contact"], "electron_barrier_eV": 3.34, "hole_barrier_eV": 1.96, "hse06_band_gap_eV": 5.3, "interface_energy_J_per_m2": -2.67, "interface_energy_with_no_reservoir_J_per_m2": -2.67, "values_are": "means over the cells", "cells_without_a_result": 0, "barrier_standard_error_eV": 0.52, "barrier_standard_error_is": "from the 0.52 eV by which such a contact's cells usually scatter", "chemical_potentials_against_the_elements_eV": {"C": 0.0, "Sc": -1.2, "Pd": -0.6, "Ga": -1.2}, "cells": [{"contact_face": "(110)", "contact_strains_percent": [3.2, -2.7], "area_angstrom2": 57.1, "formula": "C180Ga12O18Pd24Sc12", "electron_barrier_eV": 3.34, "hole_barrier_eV": 1.96, "interface_energy_J_per_m2": -2.67, "k_mesh": [4, 4, 1], "largest_force_eV_per_angstrom": 0.225, "relaxation_settled": true, "thickest_mixed_layer_angstrom": 0.0, "contact_atoms": 48, "contact_atoms_over_3.6_angstrom_from_the_semiconductors": 42, "structure_from_the_learned_potential": {"lattice_angstrom": [[-7.553, 0.0, 0.0], [-2.518, -7.553, 0.0], [2.927, 1.28, 34.716]], "species": ["Sc", "Ga", "Sc", "Pd", "Pd", "Ga", "Pd", "Pd", "Pd", "Pd", "Pd", "Ga", "Pd", "Ga", "Sc", "Sc", "O", "O", "O", "O", "O", "O", "O", "O", "O", "C", "C", "C", "C", "C", "C", "C", "C", "C", "C", "C", "C", "C", "C", "C", "C", "C", "C", "C", "C", "C", "C", "C", "C", "C", "C", "C", "C", "C", "C", "C", "C", "C", "C", "C", "C", "C", "C", "C", "C", "C", "C", "C", "C", "C", "C", "C", "C", "C", "C", "C", "C", "C", "C", "C", "C", "C", "C", "C", "C", "C", "C", "C", "C", "C", "C", "C", "C", "C", "C", "C", "C", "C", "C", "C", "C", "C", "C", "C", "C", "C", "C", "C", "C", "C", "C", "C", "C", "C", "C", "C", "C", "C", "C", "C", "C", "C", "C", "C", "C", "C", "C", "C", "C", "C", "C", "C", "C", "C", "C", "C", "C", "C", "C", "C", "C", "C", "C", "C", "C", "C", "C", "C", "C", "C", "C", "C", "C", "C", "C", "C", "C", "C", "C", "C", "C", "C", "C", "C", "C", "C", "C", "C", "C", "C", "C", "C", "C", "C", "C", "C", "C", "C", "C", "C", "C", "C", "C", "C", "C", "C", "C", "C", "C", "C", "C", "C", "C", "C", "C", "C", "C", "C", "C", "C", "C", "C", "C", "C", "C", "O", "O", "O", "O", "O", "O", "O", "O", "O", "Sc", "Sc", "Ga", "Pd", "Pd", "Ga", "Pd", "Pd", "Pd", "Pd", "Ga", "Pd", "Pd", "Sc", "Sc", "Ga", "Pd", "Pd", "Sc", "Sc", "Ga", "Ga", "Pd", "Pd", "Pd", "Pd", "Sc", "Sc", "Ga", "Ga", "Pd", "Pd"], "cartesian_positions_angstrom": [[-7.64, -5.432, -12.828], [-5.022, -3.835, -12.885], [-2.338, -2.435, -12.684], [-4.988, -7.112, -12.76], [-5.042, -1.016, -12.668], [-7.536, -0.23, -12.247], [-2.943, -5.207, -12.189], [-7.114, -2.815, -11.765], [-5.829, -5.157, -10.867], [-8.377, -6.416, -10.688], [-4.054, -2.874, -10.754], [-3.7, -0.184, -10.645], [-1.568, -1.464, -10.474], [-8.025, -4.072, -9.534], [-3.473, -6.188, -9.479], [-6.269, -1.361, -9.417], [-2.135, -4.956, -8.53], [-10.04, -7.554, -8.382], [-5.064, -0.063, -8.382], [-5.194, -2.61, -8.395], [-7.69, -2.525, -8.324], [-4.875, -7.513, -8.306], [-2.728, -2.487, -8.31], [-7.156, -5.03, -8.155], [-4.521, -5.0, -8.199], [-1.944, -5.008, -7.153], [-2.531, -2.505, -7.125], [-5.021, -7.538, -7.1], [-5.454, -0.011, -7.079], [-5.513, -2.556, -7.089], [-9.629, -7.547, -7.062], [-4.986, -5.023, -7.068], [-7.191, -2.55, -7.024], [-7.856, -5.022, -6.988], [-2.423, -3.77, -6.294], [-2.529, -1.25, -6.287], [-2.405, -6.274, -6.282], [-5.064, -6.29, -6.27], [-5.116, -3.787, -6.247], [-5.145, -1.273, -6.236], [-7.481, -1.258, -6.228], [-7.624, -6.301, -6.201], [-7.55, -3.772, -6.158], [-3.767, -3.783, -5.401], [-3.818, -1.265, -5.395], [-3.735, -6.281, -5.398], [-1.239, -1.24, -5.382], [-6.322, -6.313, -5.359], [-1.246, -3.717, -5.303], [-6.303, -3.827, -5.29], [-8.81, -6.29, -5.275], [-6.306, -1.267, -5.268], [-3.768, -5.034, -4.487], [-3.776, -2.519, -4.489], [-3.764, -7.544, -4.479], [-3.785, -0.012, -4.471], [-1.259, -2.486, -4.444], [-6.296, -5.06, -4.432], [-8.814, -5.02, -4.423], [-6.298, -2.533, -4.422], [-6.298, 0.001, -4.412], [-2.518, -5.036, -3.561], [-2.518, -2.518, -3.561], [-7.553, -5.036, -3.561], [-7.553, -2.518, -3.561], [-7.553, 0.0, -3.561], [-5.036, -5.036, -3.561], [-5.036, -2.518, -3.561], [-5.036, 0.0, -3.561], [-2.518, 0.0, -3.561], [-2.518, -3.777, -2.67], [-2.518, -1.259, -2.67], [-7.553, -3.777, -2.67], [-7.553, -1.259, -2.67], [-2.518, -6.294, -2.67], [-5.036, -3.777, -2.67], [-5.036, -1.259, -2.67], [-7.553, -6.294, -2.67], [-5.036, -6.294, -2.67], [-8.812, -6.294, -1.78], [-1.259, -3.777, -1.78], [-6.294, -6.294, -1.78], [-6.294, -3.777, -1.78], [-6.294, -1.259, -1.78], [-3.777, -6.294, -1.78], [-3.777, -3.777, -1.78], [-3.777, -1.259, -1.78], [-1.259, -1.259, -1.78], [-8.812, -5.036, -0.89], [-1.259, -2.518, -0.89], [-6.294, -5.036, -0.89], [-6.294, -2.518, -0.89], [-6.294, 0.0, -0.89], [-3.777, -5.036, -0.89], [-3.777, -2.518, -0.89], [-3.777, 0.0, -0.89], [-1.259, 0.0, -0.89], [-7.553, -7.553, 0.0], [-7.553, -5.036, 0.0], [-5.036, -7.553, 0.0], [-5.036, -5.036, 0.0], [-5.036, -2.518, 0.0], [-2.518, -7.553, 0.0], [-2.518, -5.036, 0.0], [-2.518, -2.518, 0.0], [-7.553, -2.518, 0.0], [-7.553, -6.294, 0.89], [-7.553, -3.777, 0.89], [-5.036, -6.294, 0.89], [-5.036, -3.777, 0.89], [-5.036, -1.259, 0.89], [-2.518, -6.294, 0.89], [-2.518, -3.777, 0.89], [-2.518, -1.259, 0.89], [-7.553, -1.259, 0.89], [-3.777, -1.259, 1.78], [-6.294, -6.294, 1.78], [-1.259, -1.259, 1.78], [-3.777, -6.294, 1.78], [-3.777, -3.777, 1.78], [-6.294, -1.259, 1.78], [-8.812, -6.294, 1.78], [-8.812, -3.777, 1.78], [-6.294, -3.777, 1.78], [-6.294, -7.553, 2.67], [-6.294, -5.036, 2.67], [-3.777, -7.553, 2.67], [-3.777, -5.036, 2.67], [-3.777, -2.518, 2.67], [-8.812, -7.553, 2.67], [-8.812, -5.036, 2.67], [-1.259, -2.518, 2.67], [-6.294, -2.518, 2.67], [-2.518, -2.518, 3.561], [-2.518, 0.0, 3.561], [-7.553, -2.518, 3.561], [-2.518, -7.553, 3.561], [-2.518, -5.036, 3.561], [-5.036, -2.518, 3.561], [-7.553, -7.553, 3.561], [-7.553, -5.036, 3.561], [-5.036, -5.036, 3.561], [-2.518, -6.294, 4.446], [-7.551, -1.26, 4.444], [-7.544, -3.777, 4.448], [-7.55, -6.295, 4.447], [-2.525, -1.258, 4.45], [-2.52, -3.777, 4.449], [-5.039, -3.778, 4.449], [-5.043, -6.296, 4.451], [-5.027, -1.256, 4.451], [-8.807, -6.294, 5.327], [-1.263, -1.257, 5.324], [-1.255, -3.77, 5.323], [-6.286, -1.263, 5.331], [-3.785, -6.291, 5.332], [-3.785, -3.77, 5.341], [-6.286, -3.786, 5.35], [-6.295, -6.299, 5.356], [-3.779, -1.256, 5.359], [-8.821, -5.033, 6.203], [-1.254, -2.512, 6.209], [-6.293, -0.004, 6.211], [-1.264, 0.004, 6.213], [-3.779, -5.025, 6.227], [-6.29, -2.528, 6.231], [-6.29, -5.048, 6.249], [-3.778, -2.512, 6.248], [-6.3, -7.551, 6.26], [-2.522, -7.557, 7.063], [-2.52, -5.025, 7.087], [-7.552, -2.538, 7.087], [-2.505, -2.494, 7.106], [-7.57, -5.06, 7.098], [-5.059, -0.007, 7.143], [-5.02, -7.544, 7.143], [-5.023, -5.024, 7.158], [-5.04, -2.518, 7.161], [-2.536, -6.291, 7.934], [-7.554, -1.268, 7.934], [-2.499, -3.73, 7.967], [-7.573, -3.832, 7.97], [-7.592, -6.309, 8.028], [-2.475, -1.243, 8.032], [-5.005, -6.278, 8.056], [-5.073, -1.263, 8.063], [-5.031, -3.776, 8.076], [-1.26, -3.776, 8.851], [-8.906, -6.301, 8.866], [-1.173, -1.256, 8.879], [-6.33, -6.313, 8.922], [-6.393, -1.276, 8.929], [-3.689, -6.273, 8.932], [-3.74, -1.253, 8.927], [-3.676, -3.771, 8.942], [-6.381, -3.794, 8.93], [-9.144, -5.03, 9.684], [-3.784, -2.5, 9.717], [-3.37, -7.534, 9.731], [-6.281, -5.067, 9.717], [-0.9, -2.537, 9.721], [-9.258, -7.55, 9.72], [-6.317, -7.557, 9.777], [-6.782, -2.568, 9.777], [-3.242, -5.001, 9.844], [-8.387, -5.027, 10.826], [-5.857, -5.139, 10.857], [-4.111, -2.448, 10.889], [-6.39, -7.536, 10.973], [-1.399, -2.498, 10.98], [-3.8, -7.519, 11.015], [-6.361, -0.046, 11.056], [-6.452, -2.631, 11.123], [-3.556, -4.898, 11.162], [-7.767, -1.241, 12.058], [-5.002, -3.852, 12.123], [-8.487, -6.18, 12.306], [-4.724, -1.16, 13.218], [-7.898, -3.768, 13.291], [-2.582, -2.466, 13.427], [-4.772, -7.31, 13.469], [-2.911, -5.058, 13.53], [-9.256, -7.412, 14.511], [-5.81, -4.981, 14.752], [-6.271, -2.438, 14.971], [-1.206, -1.642, 15.348], [-3.78, -3.151, 15.524], [-3.921, -0.216, 15.427], [-8.634, -4.742, 15.462], [-3.767, -6.292, 15.584], [-4.81, -1.57, 17.687], [-2.407, -5.337, 17.74], [-7.268, -0.503, 17.321], [-5.057, -4.492, 17.497], [-2.333, -2.485, 17.541], [-7.391, -6.246, 17.777], [-7.406, -3.198, 17.424], [-4.927, -7.306, 17.802], [-0.994, -1.532, 19.652], [-6.103, -5.688, 20.054], [-3.694, -0.822, 20.102], [-8.475, -4.417, 19.909], [-6.102, -2.673, 19.668], [-3.566, -6.331, 19.869], [-3.513, -3.506, 19.613], [-8.681, -7.341, 19.739]]}, "structure_relaxed_in_r2scan": {"lattice_angstrom": [[-7.553, 0.0, 0.0], [-2.518, -7.553, 0.0], [3.115, 1.353, 34.871]], "species": ["Sc", "Ga", "Sc", "Pd", "Pd", "Ga", "Pd", "Pd", "Pd", "Pd", "Pd", "Ga", "Pd", "Ga", "Sc", "Sc", "O", "O", "O", "O", "O", "O", "O", "O", "O", "C", "C", "C", "C", "C", "C", "C", "C", "C", "C", "C", "C", "C", "C", "C", "C", "C", "C", "C", "C", "C", "C", "C", "C", "C", "C", "C", "C", "C", "C", "C", "C", "C", "C", "C", "C", "C", "C", "C", "C", "C", "C", "C", "C", "C", "C", "C", "C", "C", "C", "C", "C", "C", "C", "C", "C", "C", "C", "C", "C", "C", "C", "C", "C", "C", "C", "C", "C", "C", "C", "C", "C", "C", "C", "C", "C", "C", "C", "C", "C", "C", "C", "C", "C", "C", "C", "C", "C", "C", "C", "C", "C", "C", "C", "C", "C", "C", "C", "C", "C", "C", "C", "C", "C", "C", "C", "C", "C", "C", "C", "C", "C", "C", "C", "C", "C", "C", "C", "C", "C", "C", "C", "C", "C", "C", "C", "C", "C", "C", "C", "C", "C", "C", "C", "C", "C", "C", "C", "C", "C", "C", "C", "C", "C", "C", "C", "C", "C", "C", "C", "C", "C", "C", "C", "C", "C", "C", "C", "C", "C", "C", "C", "C", "C", "C", "C", "C", "C", "C", "C", "C", "C", "C", "C", "C", "C", "C", "C", "C", "C", "O", "O", "O", "O", "O", "O", "O", "O", "O", "Sc", "Sc", "Ga", "Pd", "Pd", "Ga", "Pd", "Pd", "Pd", "Pd", "Ga", "Pd", "Pd", "Sc", "Sc", "Ga", "Pd", "Pd", "Sc", "Sc", "Ga", "Ga", "Pd", "Pd", "Pd", "Pd", "Sc", "Sc", "Ga", "Ga", "Pd", "Pd"], "cartesian_positions_angstrom": [[-7.651, -5.456, -13.014], [-5.064, -3.761, -12.94], [-2.354, -2.45, -12.699], [-4.994, -7.176, -12.825], [-5.168, -1.04, -12.63], [-7.594, -0.243, -12.167], [-2.991, -5.179, -12.328], [-7.208, -2.889, -11.721], [-5.785, -5.2, -11.003], [-8.403, -6.33, -10.808], [-4.122, -2.866, -10.773], [-3.762, -0.151, -10.724], [-1.626, -1.39, -10.482], [-7.842, -4.16, -9.521], [-3.439, -6.164, -9.507], [-6.261, -1.315, -9.439], [-2.069, -4.972, -8.526], [-10.029, -7.551, -8.381], [-5.05, -0.043, -8.372], [-5.198, -2.599, -8.412], [-7.68, -2.545, -8.334], [-4.863, -7.495, -8.311], [-2.765, -2.498, -8.312], [-7.059, -5.08, -8.08], [-4.439, -4.97, -8.172], [-1.928, -5.014, -7.156], [-2.547, -2.506, -7.132], [-5.024, -7.532, -7.108], [-5.439, -0.007, -7.084], [-5.503, -2.556, -7.107], [-9.634, -7.548, -7.067], [-4.991, -5.025, -7.082], [-7.192, -2.551, -7.039], [-7.832, -5.039, -6.962], [-2.426, -3.77, -6.304], [-2.533, -1.246, -6.29], [-2.399, -6.28, -6.279], [-5.062, -6.289, -6.271], [-5.111, -3.786, -6.257], [-5.128, -1.275, -6.25], [-7.481, -1.262, -6.232], [-7.617, -6.311, -6.18], [-7.544, -3.776, -6.159], [-3.767, -3.788, -5.404], [-3.811, -1.268, -5.39], [-3.734, -6.281, -5.4], [-1.241, -1.243, -5.383], [-6.316, -6.311, -5.353], [-1.247, -3.719, -5.31], [-6.298, -3.823, -5.291], [-8.81, -6.292, -5.261], [-6.293, -1.271, -5.274], [-3.769, -5.038, -4.486], [-3.776, -2.524, -4.488], [-3.766, -7.545, -4.483], [-3.782, -0.011, -4.47], [-1.262, -2.493, -4.447], [-6.295, -5.058, -4.435], [-8.814, -5.017, -4.427], [-6.294, -2.532, -4.424], [-6.3, -0.005, -4.41], [-2.518, -5.036, -3.561], [-2.518, -2.518, -3.561], [-7.553, -5.036, -3.561], [-7.553, -2.518, -3.561], [-7.553, 0.0, -3.561], [-5.036, -5.036, -3.561], [-5.036, -2.518, -3.561], [-5.036, 0.0, -3.561], [-2.518, 0.0, -3.561], [-2.518, -3.777, -2.67], [-2.518, -1.259, -2.67], [-7.553, -3.777, -2.67], [-7.553, -1.259, -2.67], [-2.518, -6.294, -2.67], [-5.036, -3.777, -2.67], [-5.036, -1.259, -2.67], [-7.553, -6.294, -2.67], [-5.036, -6.294, -2.67], [-8.812, -6.294, -1.78], [-1.259, -3.777, -1.78], [-6.294, -6.294, -1.78], [-6.294, -3.777, -1.78], [-6.294, -1.259, -1.78], [-3.777, -6.294, -1.78], [-3.777, -3.777, -1.78], [-3.777, -1.259, -1.78], [-1.259, -1.259, -1.78], [-8.812, -5.036, -0.89], [-1.259, -2.518, -0.89], [-6.294, -5.036, -0.89], [-6.294, -2.518, -0.89], [-6.294, 0.0, -0.89], [-3.777, -5.036, -0.89], [-3.777, -2.518, -0.89], [-3.777, 0.0, -0.89], [-1.259, 0.0, -0.89], [-7.553, -7.553, 0.0], [-7.553, -5.036, 0.0], [-5.036, -7.553, 0.0], [-5.036, -5.036, 0.0], [-5.036, -2.518, 0.0], [-2.518, -7.553, 0.0], [-2.518, -5.036, 0.0], [-2.518, -2.518, 0.0], [-7.553, -2.518, 0.0], [-7.553, -6.294, 0.89], [-7.553, -3.777, 0.89], [-5.036, -6.294, 0.89], [-5.036, -3.777, 0.89], [-5.036, -1.259, 0.89], [-2.518, -6.294, 0.89], [-2.518, -3.777, 0.89], [-2.518, -1.259, 0.89], [-7.553, -1.259, 0.89], [-3.777, -1.259, 1.78], [-6.294, -6.294, 1.78], [-1.259, -1.259, 1.78], [-3.777, -6.294, 1.78], [-3.777, -3.777, 1.78], [-6.294, -1.259, 1.78], [-8.812, -6.294, 1.78], [-8.812, -3.777, 1.78], [-6.294, -3.777, 1.78], [-6.294, -7.553, 2.67], [-6.294, -5.036, 2.67], [-3.777, -7.553, 2.67], [-3.777, -5.036, 2.67], [-3.777, -2.518, 2.67], [-8.812, -7.553, 2.67], [-8.812, -5.036, 2.67], [-1.259, -2.518, 2.67], [-6.294, -2.518, 2.67], [-2.518, -2.518, 3.561], [-2.518, 0.0, 3.561], [-7.553, -2.518, 3.561], [-2.518, -7.553, 3.561], [-2.518, -5.036, 3.561], [-5.036, -2.518, 3.561], [-7.553, -7.553, 3.561], [-7.553, -5.036, 3.561], [-5.036, -5.036, 3.561], [-2.516, -6.294, 4.448], [-7.55, -1.259, 4.45], [-7.552, -3.777, 4.45], [-7.551, -6.294, 4.452], [-2.522, -1.259, 4.452], [-2.518, -3.776, 4.45], [-5.036, -3.776, 4.452], [-5.038, -6.296, 4.452], [-5.032, -1.258, 4.452], [-8.809, -6.296, 5.334], [-1.261, -1.252, 5.33], [-1.259, -3.774, 5.331], [-6.285, -1.264, 5.34], [-3.782, -6.29, 5.335], [-3.782, -3.767, 5.344], [-6.289, -3.783, 5.346], [-6.291, -6.301, 5.353], [-3.781, -1.251, 5.354], [-8.815, -5.036, 6.212], [-1.257, -2.512, 6.209], [-6.292, -0.004, 6.218], [-1.259, 0.007, 6.22], [-3.778, -5.024, 6.226], [-6.292, -2.529, 6.234], [-6.29, -5.047, 6.242], [-3.774, -2.504, 6.244], [-6.291, -7.552, 6.263], [-2.518, -7.552, 7.078], [-2.519, -5.017, 7.092], [-7.554, -2.537, 7.092], [-2.505, -2.491, 7.112], [-7.562, -5.06, 7.107], [-5.052, -0.006, 7.146], [-5.014, -7.54, 7.152], [-5.026, -5.028, 7.154], [-5.037, -2.516, 7.156], [-2.528, -6.285, 7.94], [-7.548, -1.267, 7.939], [-2.494, -3.724, 7.973], [-7.571, -3.829, 7.973], [-7.59, -6.309, 8.033], [-2.479, -1.24, 8.037], [-5.001, -6.277, 8.061], [-5.068, -1.262, 8.06], [-5.032, -3.775, 8.064], [-1.258, -3.776, 8.863], [-8.896, -6.299, 8.882], [-1.177, -1.253, 8.885], [-6.32, -6.306, 8.924], [-6.381, -1.268, 8.937], [-3.69, -6.269, 8.944], [-3.747, -1.248, 8.929], [-3.689, -3.764, 8.934], [-6.367, -3.787, 8.934], [-9.146, -5.025, 9.699], [-3.791, -2.498, 9.723], [-3.371, -7.535, 9.753], [-6.267, -5.06, 9.725], [-0.913, -2.529, 9.731], [-9.245, -7.548, 9.742], [-6.315, -7.552, 9.789], [-6.764, -2.557, 9.78], [-3.275, -4.99, 9.826], [-8.466, -5.005, 10.866], [-5.913, -5.121, 10.886], [-4.1, -2.455, 10.897], [-6.375, -7.546, 10.984], [-1.398, -2.499, 10.984], [-3.767, -7.524, 11.042], [-6.354, -0.043, 11.072], [-6.446, -2.627, 11.118], [-3.582, -4.92, 11.142], [-7.748, -1.299, 12.084], [-4.995, -3.851, 12.146], [-8.842, -6.085, 12.31], [-4.687, -1.171, 13.257], [-7.908, -3.856, 13.454], [-2.54, -2.453, 13.496], [-4.678, -7.342, 13.55], [-3.011, -4.97, 13.768], [-9.234, -7.343, 14.508], [-5.749, -4.994, 14.854], [-6.25, -2.417, 14.928], [-1.105, -1.667, 15.371], [-3.833, -3.011, 15.586], [-3.954, -0.182, 15.495], [-8.643, -4.704, 15.693], [-3.775, -6.384, 15.715], [-4.7, -1.512, 17.822], [-2.424, -5.493, 17.906], [-7.134, -0.532, 17.368], [-4.948, -4.405, 17.642], [-2.243, -2.391, 17.532], [-7.304, -6.216, 17.905], [-7.32, -3.14, 17.514], [-4.877, -7.188, 17.937], [-0.953, -1.553, 19.714], [-6.098, -5.695, 20.239], [-3.703, -0.751, 20.271], [-8.468, -4.404, 19.931], [-6.062, -2.632, 19.78], [-3.55, -6.341, 20.064], [-3.374, -3.324, 19.628], [-8.671, -7.328, 19.806]]}}], "run_times": ["structure search with the learned potential PET-MAD (246 atoms): 1,951 s on 16 vCPUs (AMD EPYC).", "r²SCAN relaxation in our DFT code (246 atoms): 517 s on 16 vCPUs (AMD EPYC).", "r²SCAN single point in our DFT code (246 atoms): 1,366 s on 16 vCPUs (AMD EPYC)."]}